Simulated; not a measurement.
{"title": "A matched pair for the selective deposition of Rh: Rh(acac)₃, with aniline as the inhibitor, on TiN(100) and on Si₃N₄", "precursor": "Rh(acac)₃ [tris(acetylacetonato)rhodium]", "inhibitor": "aniline", "co-reactant": "H₂ [hydrogen]", "series": ["Selective deposition: each precursor, after aniline, on two surfaces. The first is bare TiN(100), and the second is amorphous Si₃N₄ with 4.3 NH₂ and 4.3 NH per nm²"], "method": "Plane-wave PAW DFT, on periodic slabs. Learned potentials quenched any glass and proposed the poses and paths, and r²SCAN+rVV10 refined the lowest, so it gives the structures, bond lengths and charges. The other functionals' energies are single points on those structures, with hybrids only where the slab has a gap. A lower pose or path may exist, and only a few sorts of first reaction were searched. On a layer those were up to three sorts at what is left of the surface, and one attack on the inhibitor.", "known_errors": "Such calculations failed our test of whether they predict a measured selectivity. A kinetic rule, which we fixed beforehand, turned their energies into a call of growth on one surface, on the other, or with no selectivity. It was right for 22 of 50 published cases (44%), where always saying “no selectivity” is right for 25. Of the 25 selective cases it got 6 and had 3 backwards, and it called 9 of the other 25 selective. Where all the functionals agreed it was right for 19 of 38. On 24 further cases it got 11, as does that same guess. This tests the slabs, the energies and that rule together, and says nothing of any one energy's accuracy. The simpler comparisons of rates that are given here weren't tested themselves, and neither they nor the methods' agreement should be read as a forecast of whether or where a film grows. Each surface is one small, ideal patch, which is taken to stay as it is. A rate is that of the most reactive site that was found, however scarce, so a face with few such sites can seem as reactive as one with many. Steps, grain boundaries, dirt, later reactions, the precursor's decomposition in the gas and the growth of nuclei are left out, so a ratio of first steps' rates isn't a film's selectivity. This method's transition states missed our check against measurements: r²SCAN+rVV10 put 18 of 19, mostly of small molecules on silicon and metals, lower against the gas than experiments do, and was off by 0.38 eV on average (76% of their mean size, or 3.7 decades in a rate at 250 °C), and rev-vdW-DF2 by 0.30 eV (59%). A second check judged r²SCAN+rVV10's mean errors by pass marks that we fixed beforehand. Its measurements are mostly of small molecules, and its desorptions mostly of weakly bound ones, near 200 K. The 55 free-energy barriers to desorption from metals were 22% off, mostly too high, which passes, but is no better than guessing one value for all (rev-vdW-DF2 was 30% off, mostly too low, and misses). Without Au and Ag r²SCAN+rVV10's error is 32%, which would miss. The 31 on bare oxides and graphite were 18% off, which passes (rev-vdW-DF2 was 29% off, and misses). The 20 prefactors of desorption were 1.5 decades off, mostly too high, which only just passes, but is no better than guessing one value for all. The 16 free-energy barriers to a first reaction on metals were 26% off, mostly too low, which misses (rev-vdW-DF2 was 26% off, mostly too low, and misses). The 14 free-energy barriers to a layer's decomposition on metals were 51% off, mostly too high, which misses, and is no better than guessing one value for all (rev-vdW-DF2 was 50% off, and misses). The worst was four times too high, in a perfect layer that left its fragments no free site, and 3 more layers gave no value. The 10 chances that a precursor reacts at a collision were 4.2 decades off, too high in 8, which misses, and is no better than guessing one value for all (rev-vdW-DF2 was 4.0 decades off, too high in 8, and misses). About half of those references are our estimates from the dose that saturates a face, whereas the calculation is for its best site. The 12 chances that H₂ or CH₄ reacts at a collision with a metal were 1.6 decades off, too high in 12, which passes (rev-vdW-DF2 was 1.0 decades off, too high in 10, and passes). The 43 full layers' densities were 27% off, which misses. On metals the outcome was right for 42 of 43 molecules that react on heating, and 18 of 27 that leave whole, which misses. Another 5 of its slowest cases hadn't ended. No rate was checked for a precursor of Mo, Ru or Hf, on a native oxide, or for any precursor on a layer. The Si₃N₄ slab isn't in its lowest form. The values here count from the slab as it was prepared, unless they say otherwise.", "definitions": "Energies are electronic ones, in eV, with no zero-point term. A binding energy, a top and a reaction energy count from the surface and the molecule apart, and are negative where they lie lower. A reaction's top is its highest saddle, or what stands in for one, and its products may lie higher still. Its barrier is that top above the whole molecule's bound state, as it's given. No barrier was searched between that state and the gas or a path's start, so the desorption barrier is taken as the binding's size. A reaction's values are those of the site where its path was followed, and its product may lie lower at another. A table of the fastest reaction's rates takes each method's own fastest at each temperature. But on a layer each reaction's way in from the gas was followed too, and gives the top where it's the harder step. A layer's loss counts from the intact layer, with any co-reactant apart. It's that of one of the better-held molecules, so a weaker one may go sooner, and the last ones later. A method that has no value for it is given r²SCAN+rVV10's in the fates. Those and the uptakes are a freshly dosed layer's, before any co-reactant. A star marks what is bound to the surface, and ·H a molecule or ligand that has taken up a hydrogen.", "rates": {"about": "Rates are by transition-state theory, from each named method's energies on r²SCAN+rVV10's structures, with a value for each temperature. The spread is the range of the methods' logarithms. rev-vdW-DF2 and optB88-vdW are close kin, so their agreement shows little. Gases are ideal, with their translation, rigid rotation, symmetry number and spin. Calculated vibrations are r²SCAN+rVV10's harmonic ones, of the whole molecule and of the surface's light atoms that it engages. A small imaginary one counts as real, and any under 50 cm⁻¹ is raised to that. Vibrations from the clean face are r²SCAN+rVV10's harmonic ones for the same sort of state without the inhibitor, so they leave out any entropy that crowding takes. Estimated vibrations come from a rule of ours, which turns a gas's rigid motions into soft vibrations and is fitted to calculated ones, so their prefactors are only typical ones. On 919 calculated states, most of them outside that fit, it misses the free energy's thermal part by 12% on average (about 13-fold in a rate at 280 °C), and by far more with bulky ligands, so it's shifted to match a like calculated state where there is one. Every site is taken to cover 0.2 nm², to match the calculated one, to ignore its neighbours and to trap each molecule that strikes it while it's empty. Desorption follows from that by detailed balance. “At once” marks a constant over kT/h, about 10¹³ s⁻¹, where this theory fails and no spread is given. A reaction's rate is how fast an unreacted site is converted for good, if that were its only reaction. A product can fall back until its by-product leaves, or until a further step uses it up, which is assumed to take a second. Only the time that a site spends unreacted is counted, so a rate can exceed that step's. A layer's group that leaves as a molecule counts as lost only once it's in the gas. An H atom that splits off an arriving molecule on a metal is assumed not to return. The rate includes the wait for a molecule, so it can't exceed the collisions, and methods that all reach that limit may still differ on the barrier. Tunnelling, other conformers and a weakly bound molecule's free gliding are left out, so the spread isn't the whole error. These are single steps on an ideal face, and not rates of growth.", "celsius": [150, 250, 350], "pressures_Pa": {"precursor": 10, "inhibitor": 100, "co-reactant": 100}}, "surfaces": {"TiN(100)": {"is": "bare TiN(100)", "work_function_eV": {"r²SCAN+rVV10": 2.78}}, "Si₃N₄": {"is": "amorphous Si₃N₄ with 4.3 NH₂ and 4.3 NH per nm²", "note": "This is one patch of 1.2 nm² of one glass, whose sites differ from each other and from other patches'. Its top has tetrahedra that share an edge, which may be unusually reactive.", "slab's_band_edges_from_the_vacuum_eV": {"r²SCAN+rVV10": {"highest_filled": -4.53, "lowest_empty": -0.76}, "HSE06-D3(BJ)": {"highest_filled": -5.15, "lowest_empty": -0.75}}}}, "precursor_on_the_clean_surfaces": {"TiN(100)": {"cell": "1.78 nm², 160 atoms before the gas, 3×3 k-points and 540 eV", "doubts": ["Some of these results are doubtful; see the notes after them."], "whole_molecule": {"held_by": "1 bond between its Rh and the face's Ti and 4 bonds between its O and the face's Ti", "shortest_distances_Å": {"its Rh to the face's Ti": 2.45, "its O to the face's Ti": 1.94}, "its_most_stretched_bond": "Rh–O, by 117%", "bader_charge_of_the_bound_molecule_e": -1.85, "binding_energy_eV": {"r²SCAN+rVV10": -4.48, "rev-vdW-DF2": -3.64, "optB88-vdW": -4.28, "spread": "0.84 eV (19%)"}, "vibrations": "calculated", "desorption": {"log10_prefactor_per_second_at_250_C": 19.4, "log10_rate_constant_per_second": {"r²SCAN+rVV10": [-34.5, -24.2, -17.2], "rev-vdW-DF2": [-24.6, -16.1, -10.5], "optB88-vdW": [-32.2, -22.3, -15.7], "spread": [9.9, 8.1, 6.7]}}}, "fastest_reaction_by_r²SCAN+rVV10_at_250_C": {"equation": "Rh(acac)₃ → Rh(acac)₂* + acac*", "doubts": ["Some of these results are doubtful; see the notes after them."], "sort": "scission of its Rh–acac bond", "lengths_at_its_top_Å": {"Rh–O, parting": 2.56}, "bader_charge_of_the_gas's_atoms_at_its_end_e": -1.58, "vibrations": "calculated", "log10_prefactor_per_second_at_250_C": 11.7, "notes_on_the_results": {"doubts": ["By r²SCAN+rVV10 at 250 °C its product mostly falls back, so its rate rests on the assumed further step, and would be higher if that is quicker, as when its parts move apart on the metal or one of them desorbs.", "One of its bonds parts where no saddle was located, so its saddle is that of another stage."]}}, "notes_on_the_results": {"doubts": ["The bound molecule comes within 2.3 Å of its periodic image, so its energy includes that contact.", "The bound molecule has a bond far longer than in the gas (Rh–O, by 117%), so it's only loosely called whole. Its binding, and the barriers that count from it, are those of a molecule that has already opened or partly come apart."]}}, "Si₃N₄": {"whole_molecule": {"held_by": "1 hydrogen bond between its O and the face's H", "shortest_distances_Å": {"its O to the face's H": 2.22}, "bader_charge_of_the_bound_molecule_e": -0.02, "binding_energy_eV": {"r²SCAN+rVV10": -1.1, "rev-vdW-DF2": -0.93, "optB88-vdW": -1.24, "HSE06-D3(BJ)": -1.22, "ωB97M-V": -1.19, "spread": "0.31 eV (28%)"}, "vibrations": "calculated", "desorption": {"log10_prefactor_per_second_at_250_C": 19.3, "log10_rate_constant_per_second": {"r²SCAN+rVV10": [7.5, 9.8, 11.3], "rev-vdW-DF2": [9.6, 11.5, 12.7], "optB88-vdW": [5.8, 8.4, 10.1], "HSE06-D3(BJ)": [6.0, 8.6, 10.3], "ωB97M-V": [6.4, 8.9, 10.6], "spread": [3.8, 2.6]}}}, "fastest_reaction_by_r²SCAN+rVV10_at_250_C": {"equation": "N–H* + Rh(acac)₃ → N–Rh(acac)₂* + Hacac", "sort": "exchange of its acac with the face's N–H", "lengths_at_its_top_Å": {"N–H, parting": 1.01, "Rh–N, forming": 2.79}, "reaction_energy_with_the_by_product_in_the_gas_eV": {"r²SCAN+rVV10": 1.22, "rev-vdW-DF2": 1.09, "optB88-vdW": 0.91, "HSE06-D3(BJ)": 0.97, "ωB97M-V": 1.15, "spread": "0.31 eV (25%)"}, "desorption_barrier_of_the_by_product_eV": {"r²SCAN+rVV10": 1.35, "rev-vdW-DF2": 1.12, "optB88-vdW": 1.31, "HSE06-D3(BJ)": 1.26, "ωB97M-V": 1.46, "spread": "0.34 eV (25%)"}, "vibrations": "calculated", "log10_prefactor_per_second_at_250_C": 12.3, "notes_on_the_results": {"doubts": ["A path with a saddle 0.23 eV lower was passed over, for its poorer product or its other stages."]}}}}, "inhibitor_on_the_clean_surfaces": {"TiN(100)": {"cell": "1.16 nm², 104 atoms before the gas, 3×3 k-points and 510 eV", "whole_molecule": {"held_by": "1 bond between its N and the face's Ti", "shortest_distances_Å": {"its N to the face's Ti": 2.37}, "bader_charge_of_the_bound_molecule_e": -0.05, "binding_energy_eV": {"r²SCAN+rVV10": -1.35, "rev-vdW-DF2": -1.16, "optB88-vdW": -1.31, "spread": "0.19 eV (14%)"}, "vibrations": "calculated", "desorption": {"log10_prefactor_per_second_at_250_C": 17.6, "log10_rate_constant_per_second": {"r²SCAN+rVV10": [2.8, 5.7, 7.6], "rev-vdW-DF2": [5.0, 7.5, 9.1], "optB88-vdW": [3.2, 6.0, 7.9], "spread": [2.2, 1.8, 1.5]}}}, "fastest_reaction_by_r²SCAN+rVV10_at_250_C": {"equation": "aniline → NHPh* + H*, by N–H scission, with the H going to the face's N", "doubts": ["Some of these results are doubtful; see the notes after them."], "sort": "scission of its N–H bond at the face's N", "lengths_at_its_top_Å": {"N–H, parting": 1.37, "H–N, forming": 1.25}, "bader_charge_of_the_gas's_atoms_at_its_end_e": -0.31, "vibrations": "calculated and estimated", "log10_prefactor_per_second_at_250_C": 12.7, "notes_on_the_results": {"doubts": ["By r²SCAN+rVV10 at 250 °C its H could return within a second, so its rate holds only if that H is carried off."]}}, "other_reactions": [{"equation": "aniline → C₆H₆N* + H*, by C–H scission, on the face's metal atoms", "doubts": ["Some of these results are doubtful; see the notes after them."], "notes_on_the_results": {"doubts": ["Its reaction energy is that of a lower form of the product, to which no way was calculated."]}}, {"equation": "aniline → C₆H₆N* + H*, by C–H scission, with the H going to the face's N", "notes_on_the_results": {"doubts": ["At 250 °C its product mostly falls back."]}}]}, "Si₃N₄": {"cell": "1.16 nm², 105 atoms before the gas, 1×1 k-points and 510 eV", "whole_molecule": {"held_by": "1 hydrogen bond between its H and the face's N", "shortest_distances_Å": {"its H to the face's N": 2.11}, "bader_charge_of_the_bound_molecule_e": -0.02, "binding_energy_eV": {"r²SCAN+rVV10": -0.89, "rev-vdW-DF2": -0.82, "optB88-vdW": -0.97, "HSE06-D3(BJ)": -0.98, "ωB97M-V": -0.91, "spread": "0.16 eV (18%)"}, "vibrations": "calculated", "desorption": {"log10_prefactor_per_second_at_250_C": 17.1, "log10_rate_constant_per_second": {"r²SCAN+rVV10": [7.8, 9.6, 10.8], "rev-vdW-DF2": [8.7, 10.3, 11.4], "optB88-vdW": [6.8, 8.8, 10.1], "HSE06-D3(BJ)": [6.8, 8.8, 10.1], "ωB97M-V": [7.6, 9.4, 10.7], "spread": [1.9, 1.5, 1.3]}}}, "fastest_reaction_by_r²SCAN+rVV10_at_250_C": {"equation": "aniline → NHPh* + H*, by N–H scission, opening one of the face's Si–N bonds", "sort": "scission of its N–H bond", "lengths_at_its_top_Å": {"N–H, parting": 1.36, "N–Si, parting": 1.89, "H–N, forming": 1.26, "N–Si, forming": 2.05}, "bader_charge_of_the_gas's_atoms_at_its_end_e": -0.46, "vibrations": "calculated", "log10_prefactor_per_second_at_250_C": 11.9}, "other_reactions": [{"equation": "NH₂* + aniline → NHPh* + NH₃", "r²SCAN+rVV10": {"reaction_energy_with_the_by_product_in_the_gas_eV": -0.27}}]}}, "inhibitor_layers": {"TiN(100)": {"form": "a layer of C₆H₆N from aniline, held by N–Ti bonds (aniline → C₆H₆N* + ½ H₂)", "doubts": ["Some of these results are doubtful; see the notes after them."], "molecules_in_the_cell": 8, "height_Å": 6.5, "bonds_to_the_face": {"N–Ti": {"for_each_molecule": 1.0, "mean_Å": 1.97}}, "share_of_the_face_hidden_from_above": 0.92, "widest_opening_from_above_Å": 0.9, "widest_opening_with_one_missing_Å": 2.0, "energy_of_adding_the_first_eV": {"r²SCAN+rVV10": -1.27, "rev-vdW-DF2": -0.99, "optB88-vdW": -1.19, "spread": "0.28 eV (22%)"}, "loss_by_H₂": {"equation": "C₆H₆N* + H₂ → aniline + H*", "note": "In r²SCAN+rVV10 its top is crossed far faster than this, and the rate is set by the escape of what leaves.", "reaction_energy_with_the_by_product_adsorbed_eV": {"r²SCAN+rVV10": -0.02, "rev-vdW-DF2": 0.06, "optB88-vdW": 0.09, "spread": "0.11 eV"}, "reaction_energy_with_the_by_product_in_the_gas_eV": {"r²SCAN+rVV10": 1.66, "rev-vdW-DF2": 1.6, "optB88-vdW": 1.86, "spread": "0.26 eV (16%)"}, "vibrations": "calculated", "log10_rate_per_molecule_per_second": {"r²SCAN+rVV10": [-11.3, -7.4, -4.8], "rev-vdW-DF2": [-10.7, -6.9], "optB88-vdW": [-13.8, -9.4, -6.5]}}, "notes_on_the_results": {"doubts": ["The program warned of the cell with 4 molecules (density in vacuum).", "The program warned of the cell with 5 molecules (density in vacuum).", "The program warned of the cell with 6 molecules (density in vacuum).", "The program warned of the cell with 7 molecules (density in vacuum).", "The program warned of the cell with 8 molecules (density in vacuum).", "The program warned of the cell with 9 molecules (density in vacuum).", "The program warned of the layer with a hole (density in vacuum)."]}}, "Si₃N₄": {"no_layer": "No layer was built, since by r²SCAN+rVV10 the whole molecule leaves within a second even at 100 °C, and no reaction that was found would leave a lasting product within an hour at 1 kPa and up to 400 °C."}}, "precursor_on_a_full_layer": {"TiN(100)": {"cell": "1.78 nm², with 264 atoms in the slab and its layer, 2×2 k-points and a cutoff of 540 eV", "whole_molecule": {"held_by": "no bond or hydrogen bond, going by distances", "shortest_distances_Å": {"its O to an inhibitor's H": 2.32}, "height_of_its_Rh_above_the_undisturbed_layer's_highest_heavy_atom_Å": 4.3, "bader_charge_of_the_bound_molecule_e": -0.01, "binding_energy_eV": {"r²SCAN+rVV10": -0.72, "rev-vdW-DF2": -0.59, "optB88-vdW": -0.91, "spread": "0.32 eV (44%)"}, "vibrations": "estimated", "desorption": {"log10_prefactor_per_second_at_250_C": 18.8, "log10_rate_constant_per_second": {"r²SCAN+rVV10": [11.6, 13.0, "at once"], "rev-vdW-DF2": ["at once", "at once", "at once"], "optB88-vdW": [9.2, 11.1, 12.3]}}}}}, "precursor_on_a_layer_with_one_molecule_missing": {"TiN(100)": {"cell": "1.78 nm², with 251 atoms in the slab and its layer, 2×2 k-points and a cutoff of 540 eV", "whole_molecule": {"held_by": "no bond or hydrogen bond, going by distances", "shortest_distances_Å": {"its O to an inhibitor's H": 2.4}, "height_of_its_Rh_above_the_undisturbed_layer's_highest_heavy_atom_Å": 1.9, "bader_charge_of_the_bound_molecule_e": -0.04, "binding_energy_eV": {"r²SCAN+rVV10": -0.96, "rev-vdW-DF2": -0.76, "optB88-vdW": -1.25, "spread": "0.49 eV (51%)"}, "vibrations": "estimated", "desorption": {"log10_prefactor_per_second_at_250_C": 18.8, "log10_rate_constant_per_second": {"r²SCAN+rVV10": [8.6, 10.6, 11.9], "rev-vdW-DF2": [11.1, 12.6, "at once"], "optB88-vdW": [5.2, 7.8, 9.6], "spread": [5.9, 4.8, null]}}}}}, "comparison": {"about": "These are calculated steps on ideal slabs, and no forecast of whether or where a film grows, even where the methods agree. A rule that we built on such steps called 22 of 50 published cases of selective deposition rightly (44%), where always saying “no selectivity” gets 25. What follows comes from the same states as the rates above. The precursor's uptake is how often an empty site gains it for at least a second. Where the bound molecule stays that long, every collision is assumed to count, less any that a calculated saddle before that state turns back. Otherwise it's the collisions times the chance of its likeliest reaction that leaves its central atom there. It has a range where a product can fall back or carry that atom off, or where the whole molecule, if it ignored its neighbours, would fill most sites but leaves within a second, as the further step that uses that state up takes a second or no time. Where r²SCAN+rVV10 has a by-product leave within that second, its calculated exit is the further step, and gives no range. By our own criterion the inhibitor stays where a lone molecule takes the layer's form within 100 s at 100 Pa, and then can't return to the gas within a second. A form that loses an H to a metal, or an acidic one to a bare metallic nitride's N or a metal's adsorbed O (whose hop to the metal is assumed), stays instead unless it's over 0.2 eV uphill in free energy, with that H adsorbed or gone as H₂ at 0.1 Pa, and always where we lack the H's energy. The layer is then taken to be complete, unless heat removes one of its molecules, or takes one over the top of a scission on a metal (other than a β hydrogen's), within a second, which may only thin it, and the precursor then has no rate. Nor has it where a form that wouldn't last crosses such a top, or loses one of two fragments other than H, sooner than it returns to the gas. Otherwise, where no form stays the surface is taken to be clean, though a few molecules may still break there, and where only another form does, whose layer wasn't calculated, the precursor has no rate. A layer is full by our own cut-off on what a further molecule gains, and a missing molecule's site is as it was before the inhibitor came. Further bonds, cross-links and reactions of a molecule's leftover ligands are left out, and only a few sorts of loss were searched. A form that has given off a by-product is assumed not to return, though on a hydroxylated oxide it might, by taking a neighbouring OH's proton.", "the_inhibitor's_fate": {"TiN(100)": {"note": "These leave out its decomposition, which has no calculated rate.", "r²SCAN+rVV10": ["stays unless it decomposes", "stays unless it decomposes", "stays unless it decomposes"], "rev-vdW-DF2": ["stays unless it decomposes", "stays unless it decomposes", "stays unless it decomposes"], "optB88-vdW": ["stays unless it decomposes", "stays unless it decomposes", "stays unless it decomposes"]}, "Si₃N₄": {"r²SCAN+rVV10": ["reacts too slowly to stay", "reacts too slowly to stay", "reacts too slowly to stay"], "rev-vdW-DF2": ["reacts too slowly to stay", "reacts too slowly to stay", "reacts too slowly to stay"], "optB88-vdW": ["reacts too slowly to stay", "reacts too slowly to stay", "reacts too slowly to stay"], "HSE06-D3(BJ)": ["reacts too slowly to stay", "reacts too slowly to stay", "reacts too slowly to stay"], "ωB97M-V": ["reacts too slowly to stay", "reacts too slowly to stay", "reacts too slowly to stay"]}}, "log10_of_the_precursor's_uptake_on_TiN(100)_over_that_on_Si₃N₄": {"without the inhibitor": {"r²SCAN+rVV10": [15.3, 13.4, 12.3], "rev-vdW-DF2": [15.8, 14.1, 13.0], "optB88-vdW": [11.8, 10.7, 10.1], "spread": [4.0, 3.4, 2.9]}}, "at_250_C": {"the inhibitor": "By r²SCAN+rVV10, on TiN(100) the inhibitor stays unless it decomposes, and on Si₃N₄ it reacts too slowly to stay. On TiN(100) the layer's form lasts only if the H that it loses is carried off. On TiN(100) no rate is given for the layer's loss by heat.", "without the inhibitor": "By r²SCAN+rVV10, on TiN(100) the precursor binds by 4.5 eV and stays, and is assumed to be taken up at every collision, which is an upper limit, as any barrier on its way in is left out. On TiN(100) its bound state already has a bond far longer than in the gas, and so is partly reacted. On Si₃N₄ the precursor is taken up by reacting (N–H* + Rh(acac)₃ → N–Rh(acac)₂* + Hacac), at about 10^-9 s⁻¹. On Si₃N₄ that reaction may have an easier way than the one that is given, so the rate may be too low. Its calculated uptake is at least tenfold faster on TiN(100) by all 3 methods."}}, "run_times": {"about": "Measured hours of all the calculations that this pair draws on, most of which other records share. A card is a GPU.", "programs": ["dft", "dft", "PET-MAD-S 1.6.0", "dft-python", "simple-dftd3 1.7"], "r²SCAN+rVV10": {"core_hours": 3189.2}, "rev-vdW-DF2": {"core_hours": 179.57}, "optB88-vdW": {"core_hours": 180.17}, "HSE06-D3(BJ)": {"core_hours": 20.68, "card_hours": 0.05}, "ωB97M-V": {"core_hours": 118.02, "card_hours": 0.1}, "searches, and other runs": {"core_hours": 839.55, "card_hours": 0.27}}}